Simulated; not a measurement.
{"formula": "Mn3CuN", "space_group": "Pm-3m", "property": "dilute substitutional solute", "of": {"solute": "Co"}, "method": {"name": "r²SCAN supercell, relaxed in a fixed cell and corrected for its strain", "program": "dft", "known_error": "In pure non-magnetic metals, plain r²SCAN missed 22 measured heats of solution by 0.13 eV on average and up to 0.5, 32 changes of volume by 0.6 Å³ and up to 3.8, with transition metals' the worst, and 18 bindings with a vacancy by 0.07 eV and up to 0.2, and all three heats at saturation were 0.3 to 0.7 eV too high; no compound was checked; no magnet was checked in this functional."}, "notes": ["One atom of Co took the place of one of Cu or Mn or N in a ferromagnetic supercell of 60 atoms that repeats every 9.6 Å, and the atoms were relaxed in the fixed cell. Each of three unlike sites was calculated.", "The remaining notes are on the crystal's structure and ground state.", "r²SCAN can give a metal moments that are too large, or that the real one lacks, and can choose the wrong order.", "r²SCAN's large moments on Mn made several metals' volumes over 5% too large in our tests."], "caution": "Some of these results are doubtful; see the notes after them.", "structure": {"cell": {"a": 3.936}, "sites": [["Mn", "3c", 0, 0.5, 0.5], ["Cu", "1a", 0, 0, 0], ["N", "1b", 0.5, 0.5, 0.5]], "relaxed_in": "r²SCAN", "starting_structure": "a calculated one from the Materials Project"}, "values": {"replaces": "Cu", "heat_of_solution_from_its_element_eV": 0.22, "chemical_potential_of_the_replaced_atom_for_that_heat_from_its_element_eV": 0.0, "heat_of_solution_at_saturation_eV": 0.55, "change_of_volume_Å3_per_solute_atom": -2.1, "solute_moment_μB": 2.0}, "ground_state": {"method": "r²SCAN", "program": "dft", "energy_above_hull_meV_per_atom": 24, "magnetic_order": "ferromagnetic", "kind_of_order_is_decided_in_this_method": false}, "notes_on_the_results": {"notes": ["Its heat of solution on Cu is 0.22 eV, counted from ferromagnetic fcc Co (space group Fm-3m, lower in r²SCAN than its usual form). By these energies the host lies above a mixture of other phases, and so can't grow in equilibrium. The conditions that those would set stand in for its growth, with a chemical potential, counted from the element at 0 K, of 0.00 eV for Cu. The heat would be 0.25 eV on Mn and 3.79 eV on N. At saturation the heat on Cu is 0.55 eV, with chemical potentials, counted from the elements at 0 K, of −0.33 eV for Co and 0.00 eV for Cu, in equilibrium with solid Mn₂Cu from our own calculations and solid Mn₂Co from our own calculations. That heat depends on how stable solid Mn₂Cu and solid Mn₂Co really are, for which only a predicted structure was used. The higher the heat at saturation, the less dissolves. The host lies 24 meV per atom above its competing phases of other formulas, and is taken as level with them for the chemical potentials, which is a convention: setting them by the host and some of those phases could move a heat by many times that much. r²SCAN puts the magnetic metal Co too low in energy beside many of its compounds, so a heat that is counted from it may be some tenths of an eV too high, above all where the solute loses its moment.", "With the Co on Cu, relaxing moves the nearest atoms: 12 Mn by 0.03 Å inwards. The Co stays on the site, and as nearest neighbours has 12 Mn at 2.75 Å. By the cell's stress and the host's bulk modulus, each atom of Co would shrink the crystal by 2.1 Å³, or 17% of a mean atom's volume. The Co has a moment of 1.97 μB, along the host's. It changes the crystal's net moment by +0.98 μB.", "On Mn the Co would change the volume by −3.7 Å³, has a moment of 1.58 μB along the host's, and has 2 N at 1.94 Å. On N it would change the volume by +10.8 Å³, ends 2.55 Å off the site, has a moment of 1.80 μB along the host's, and has 4 Mn at 2.26 to 2.32 Å and 2 Cu at 2.27 Å.", "No site between the atoms was calculated. Each cell was relaxed again after the Co had been pushed 0.3 Å off its place, so that no symmetry could hold it. That lowered the cell's energy by 2.34 eV for the lone Co on N, and the results above are for that form. A lower form may still have been missed. Zero-point motion and the entropy of vibrations are left out.", "The remaining notes are on the crystal's structure and ground state.", "Learned potentials relaxed some other structures of this formula and put them higher, and DFT didn't calculate them, so one may still be lower.", "The magnetic order is undecided, since the lowest states are too close to rank with confidence."]}, "run_times": {"this_property": ["Choice of a supercell: 3 s on 16 vCPUs (AMD EPYC).", "r²SCAN single point, 3 runs (5 atoms, 2,592 k-points, spin-polarised): 62 to 68 s each on 4 vCPUs (AMD EPYC), summing to 3.3 min.", "r²SCAN single point, 12 runs (60 atoms, spin-polarised): from 46 s (3×3×3 k-mesh) to 14 min (6×6×6 k-mesh) on 16 vCPUs (AMD EPYC), summing to 46 min.", "r²SCAN relaxation in a fixed cell, 10 runs (60 atoms, 3×3×3 k-mesh, spin-polarised): from 66 s (4 steps) to 14 min (27 steps) on 16 vCPUs (AMD EPYC), summing to 33 min.", "Together these used 21 vCPU-hours.", "Its runs, timed or not, include those on the perfect crystal, but not any shared ones behind its elements' energies and its competing phases."]}}